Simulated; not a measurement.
{"formula": "Cu3Al", "space_group": "Pm-3m", "property": "dilute substitutional solute", "of": {"solute": "Mn"}, "method": {"name": "r²SCAN supercell, relaxed in a fixed cell and corrected for its strain", "program": "dft", "known_error": "In pure non-magnetic metals, plain r²SCAN missed 22 measured heats of solution by 0.13 eV on average and up to 0.5, 32 changes of volume by 0.6 Å³ and up to 3.8, with transition metals' the worst, and 18 bindings with a vacancy by 0.07 eV and up to 0.2, and all three heats at saturation were 0.3 to 0.7 eV too high; no compound was checked."}, "notes": ["One atom of Mn took the place of one of Cu or Al in a supercell of 64 atoms that repeats every 10.3 Å, and the atoms were relaxed in the fixed cell. Each of two unlike sites was calculated.", "No site between the atoms was calculated. Each relaxation kept its starting symmetry, so a lower form with less would have been missed. Zero-point motion and the entropy of vibrations are left out."], "values": {"replaces": "Cu", "heat_of_solution_from_its_element_eV": 0.14, "chemical_potential_of_the_replaced_atom_for_that_heat_from_its_element_eV": -0.06, "heat_of_solution_at_saturation_eV": 0.33, "change_of_volume_Å3_per_solute_atom": 3.1, "solute_moment_μB": 3.5}, "structure": {"cell": {"a": 3.642}, "sites": [["Cu", "3c", 0, 0.5, 0.5], ["Al", "1a", 0, 0, 0]], "relaxed_in": "r²SCAN", "starting_structure": "an ordered model of a disordered alloy, made by putting other elements into a structure from the Materials Project or the Crystallography Open Database and relaxing it with the learned potential PET-OMat"}, "ground_state": {"method": "r²SCAN", "program": "dft", "energy_above_hull_meV_per_atom": 11, "magnetic_order": "none"}, "notes_on_the_results": {"notes": ["Its heat of solution on Cu is 0.14 eV, counted from antiferromagnetic δ-Mn (space group Im-3m, lower in r²SCAN than its usual form). That is for the growth of the host that favours the solute most, with a chemical potential, counted from the element at 0 K, of −0.06 eV for Cu, in equilibrium with solid Cu₉Al₄ from the Materials Project. It would be 0.18 eV on Al, in the growth that favours each. At saturation the heat on Cu is 0.33 eV, with chemical potentials, counted from the elements at 0 K, of −0.19 eV for Mn and −0.06 eV for Cu, in equilibrium with solid Cu₉Al₄ from the Materials Project and solid Mn₂Cu₃Al from the Materials Project. The higher that is, the less dissolves.", "Relaxing moves the nearest atoms: 8 Cu by 0.01 Å outwards on average; 4 Al by 0.06 Å outwards on average. By the cell's stress and the host's bulk modulus, each atom of Mn would swell the crystal by 3.1 Å³, or 26% of a mean atom's volume. The Mn has a moment of 3.55 μB. A real solute's may fluctuate or be screened, which this calculation can't show, and its size and heat depend on it. The cell has a net moment of 3.55 μB, along the solute's.", "The remaining notes are on the crystal's structure and ground state.", "The crystal lies 11 meV per atom above another structure of this formula, one from the Materials Project in space group Pmmn."]}, "run_times": {"this_property": ["Choice of a supercell: 3 s on 16 vCPUs (AMD EPYC).", "r²SCAN single point, 3 runs (4 atoms, 3,456 k-points): 7 to 11 s each on 4 vCPUs (AMD EPYC), summing to 27 s.", "r²SCAN single point, 4 runs (64 atoms, spin-polarised): from 27 s (3×3×3 k-mesh) to 3.7 min (6×6×6 k-mesh) on 16 vCPUs (AMD EPYC), summing to 6.6 min.", "r²SCAN relaxation in a fixed cell, 6 runs (64 atoms, 3×3×3 k-mesh): from 21 s (4 steps) to 68 s (spin-polarised, 4 steps) on 16 vCPUs (AMD EPYC), summing to 4.1 min.", "Together these used 2.9 vCPU-hours.", "Its runs, timed or not, include those on the perfect crystal, but not any shared ones behind its elements' energies and its competing phases."]}}